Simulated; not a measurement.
{"formula": "VNi5Zn2", "space_group": "I4/mmm", "property": "electric field gradients and quadrupole couplings", "method": {"name": "r²SCAN", "program": "our DFT code", "known_error": "In our tests on 74 crystals, 83 quadrupole couplings of various elements lay typically 10% from the measured ones, and within 25% four times in five, though small ones can be far off."}, "notes": ["The gradients are for atoms at rest. Vzz is the tensor's principal value of largest size. A coupling is the size of eQVzz/h, for the isotope's tabulated quadrupole moment Q (Stone, IAEA, INDC(NDS)-0833, 2021). A site's number counts its element's sites in the structure's order."], "caution": "Some of these results are doubtful; see the notes after them.", "structure": {"cell": {"a": 3.601, "c": 13.844}, "sites": [["V", "2a", 0, 0, 0], ["Ni", "2b", 0, 0, 0.5], ["Ni", "8g", 0, 0.5, 0.1208], ["Zn", "4e", 0, 0, 0.2528]], "relaxed_in": "r²SCAN", "starting_structure": "a calculated one from the Alexandria database"}, "values": {"sites": {"V": {"Vzz_1e21_V_per_m2": -0.43, "asymmetry": 0.0, "Vzz_axis": "along c", "isotope": "51V", "quadrupole_coupling_size_MHz": 0.537, "highest_NQR_line_MHz": 0.115}, "Ni1": {"Vzz_1e21_V_per_m2": -5.41, "asymmetry": 0.0, "isotope": "61Ni", "quadrupole_coupling_size_MHz": 21.2, "highest_NQR_line_MHz": 10.6}, "Ni2": {"Vzz_1e21_V_per_m2": -2.43, "asymmetry": 0.28, "isotope": "61Ni", "quadrupole_coupling_size_MHz": 9.52, "highest_NQR_line_MHz": 4.82}, "Zn": {"Vzz_1e21_V_per_m2": -2.5, "asymmetry": 0.0, "isotope": "67Zn", "quadrupole_coupling_size_MHz": 7.37, "highest_NQR_line_MHz": 2.21}}}, "ground_state": {"method": "r²SCAN", "program": "our DFT code", "energy_above_hull_meV_per_atom": 4, "magnetic_order": "none"}, "notes_on_the_results": {"notes": ["By Löwdin's projections, V's d orbitals hold 3.97 electrons, and dxy + dx²−y² − (dxz + dyz)/2 − dz² is −0.04, with z along the axis of Vzz. These counts move charge from anions to cations, so they compare only between sites with like neighbours, and to about 0.03 electron. A positive imbalance makes Vzz more positive, but uneven p orbitals, which aren't counted, often outweigh it.", "The gradient at Ni1 and Ni2 is less sure than the known error says. In our repeats of gradients over 0.3 × 10²¹ V/m² that passed our other checks, our DFT code's and VASP's sizes differed by over a quarter at 17 of 48 sites of Ni and 12 of 44 of Ir, against 4% of all others.", "At Ni1, Ni2 and Zn, a coarser mesh of k-points may change the gradient by up to a quarter, or by 0.04 × 10²¹ V/m² where it is small."]}, "run_times": {"this_property": ["Our DFT code, r²SCAN single point with electric field gradients (8 atoms, 4,608 k-points): 16 s on 16 vCPUs (AMD EPYC).", "Our DFT code, r²SCAN single point with electric field gradients (8 atoms, 2,352 k-points): 31 s on 4 vCPUs (AMD EPYC).", "Our DFT code, r²SCAN single point (8 atoms, 1,125 k-points): 30 s on 4 vCPUs (AMD EPYC).", "Together these used 8.3 vCPU-minutes."]}}